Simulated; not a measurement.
{"formula": "NiFeTe3", "space_group": "P-6c2", "property": "relaxed structure and formation energy", "method": {"name": "r²SCAN", "program": "dft", "known_error": "On magnetic metals in our tests, it missed measured formation enthalpies by 0.08 eV per atom and volumes by 2% on average. Its competing phases and elements may have used any of our builds. Put on one zero, their energies agreed within 0.13 meV per atom in nine of ten, but about one magnetic run in fifty ended in another state."}, "notes": ["A learned potential took the relaxation's first steps, and DFT finished it. No distortion of lower symmetry was looked for, except any that an order of spins or orbitals brings, so the crystal may be unstable against one.", "The values with spin–orbit coupling rest on a further run, with no atom moved and the spins started along c. All the others leave it out.", "The hull is built from a list of measured and predicted phases of these elements, in the same method. Most of those were relaxed by a learned potential and then loosely by DFT, which in a few left the potential's cell as it was.", "In our tests the cohesive energies of 22 transition metals missed by 0.4 eV per atom on average, and a compound carries its elements' errors in proportion.", "The states at the Fermi level are averaged over about 0.1 eV.", "The formation energy is relative to ferromagnetic fcc Ni, ferromagnetic bcc Fe and trigonal Te.", "Our list of phases has no other structure of this formula, so none was compared.", "r²SCAN can give a metal moments that are too large, or that the real one lacks, and can choose the wrong order."], "caution": "Some of these results are doubtful; see the notes after them.", "values": {"formation_energy_eV_per_atom": -0.075, "energy_above_hull_meV_per_atom": 114, "cohesive_energy_eV_per_atom": 3.3, "band_gap_eV": 0.0, "states_at_fermi_level_per_eV_per_atom": 0.64, "unenhanced_sommerfeld_coefficient_mJ_per_K2_per_mol_of_atoms": 1.51, "density_g_per_cm3": 7.47, "volume_Å3_per_atom": 22.12, "magnetic_order": "antiferromagnetic", "kind_of_order_is_decided_in_this_method": true, "net_moment_μB_per_formula_unit": 0.0, "formation_energy_with_spin_orbit_eV_per_atom": -0.073, "band_gap_with_spin_orbit_eV": 0.0, "states_at_fermi_level_with_spin_orbit_per_eV_per_atom": 0.64, "dimensions_of_bonding": 3, "is_polar": false, "nearest_neighbours_Å": {"Ni–Te": 2.64, "Fe–Fe": 2.69}, "neighbours": {"Ni": "6 Te at 2.64 Å and 2 Ni at 2.69 Å [NiTe₆ octahedron, angles 81 to 96°]", "Fe": "2 Fe at 2.69 Å and 6 Te at 2.73 Å [FeTe₆ octahedron, angles 82 to 98°]", "Te": "2 Ni at 2.64 Å and 2 Fe at 2.73 Å"}, "shortest_distances_of_other_pairs_Å": {"Ni–Fe": 3.98}, "lowest_mixture_of_other_formulas": [{"formula": "NiTe2", "space_group": "P-3m1", "share_of_atoms": 0.6, "formation_energy_eV_per_atom": -0.225, "structure_is_from": "the Materials Project"}, {"formula": "FeTe", "space_group": "Cmme", "share_of_atoms": 0.4, "formation_energy_eV_per_atom": -0.134, "structure_is_from": "the Materials Project"}], "energy_above_that_mixture_meV_per_atom": 114}, "structure": {"cell": {"a": 6.892, "c": 5.379}, "sites": [["Ni", "2a", 0, 0, 0], ["Fe", "2c", "1/3", "2/3", 0], ["Te", "6k", 0.3351, 0.0117, 0.25]], "relaxed_in": "r²SCAN", "before_relaxation": {"source": "a calculated one from the Alexandria database", "space_group": "P-6c2", "cell": {"a": 6.828, "c": 5.307}, "sites": [["Ni", "2a", 0, 0, 0], ["Fe", "2c", "1/3", "2/3", 0], ["Te", "6k", 0.3425, 0.0107, 0.25]]}}, "notes_on_the_results": {"notes": ["Through its 6 Te, Ni shares faces with 2 Ni, edges with 3 Fe, and corners with 6 Fe. Through its 6 Te, Fe shares faces with 2 Fe, edges with 3 Ni, and corners with 6 Ni.", "In its magnetic order, a distortion strains the crystal by up to 0.4% and shifts atoms by up to 0.02 Å, which is averaged out in the structure that is given."]}, "run_times": {"relaxation_and_ground_state": ["The learned potential PET-OMat, first guess at the structure, which DFT may not use (10 atoms): 10 s on 4 vCPUs (AMD EPYC).", "r²SCAN single point, 10 runs (10 atoms): from 12 s (175 k-points, light settings) to 37 s (175 k-points, spin-polarised, light settings) on 4 vCPUs (AMD EPYC), summing to 4.6 min.", "r²SCAN single point, 12 runs (20 atoms, spin-polarised): from 12 s (100 k-points, light settings) to 3.2 min (384 k-points) on 16 vCPUs, summing to 9.1 min.", "r²SCAN relaxation (10 atoms, 252 k-points, spin-polarised, 7 steps): 3.0 min on 16 vCPUs (AMD EPYC).", "r²SCAN single point, 7 runs (10 atoms, spin-polarised): from 37 s (80 k-points, light settings) to 2.5 min (441 k-points) on 4 vCPUs (AMD EPYC), summing to 9.6 min.", "r²SCAN single point (10 atoms, 768 k-points, spin-polarised): 56 s on 16 vCPUs (AMD EPYC).", "r²SCAN relaxation, 4 runs: from 14 s (10 atoms, 252 k-points, 6 steps) to 73 s (20 atoms, 96 k-points, spin-polarised, 6 steps) on 16 vCPUs (AMD EPYC), summing to 3.3 min.", "r²SCAN single point with band energies (20 atoms, 384 k-points, bands at 110 k-points, spin-polarised): 2.7 min on 16 vCPUs (AMD EPYC).", "r²SCAN single point with density of states (20 atoms, 64 k-points, 512-point k-mesh for the density of states, spin-polarised): 73 s on 16 vCPUs (AMD EPYC).", "r²SCAN+SOC single point with density of states (20 atoms, 64 k-points, 512-point k-mesh for the density of states): 3.2 min on 16 vCPUs (AMD EPYC).", "Together these used 7.2 vCPU-hours."]}}